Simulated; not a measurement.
{"formula": "Mn3Zn5", "space_group": "Cmmm", "property": "magnetocrystalline anisotropy and orbital moments", "method": {"name": "r²SCAN with spin–orbit coupling, in the projected form, by second variation, summed by tetrahedra", "program": "dft", "known_error": "On 20 ferromagnetic metals in our tests, given their measured structures and orders, it had the measured easy direction for 16 and the anisotropy constant within a factor of two for 10, but another order can reverse its sign. r²SCAN has no unique form for spins that can tilt. On 60 random magnets with small cells, in the DFT code but with smearing, older PAW data and coarser k-meshes, the spin–orbit part in its multicollinear form, which we trust less, differed from the projected form's by a median of 21%, and had the other sign for 6. In the projected form, second variation came within 10% of self-consistent runs for 56 of the 58 of those that had both."}, "notes": ["The anisotropy field is 2K/M, the magnetic hardness is √(K/μ₀M²), and the bound on the energy product is for a coercivity as large as that field.", "The anisotropy is for 0 K, and includes the dipolar energy. We haven't tested the orbital moments against measurements.", "The remaining notes are on the crystal's structure and ground state.", "r²SCAN can give a metal moments that are too large, or that the real one lacks, and can choose the wrong order.", "r²SCAN's large moments on Mn made several metals' volumes over 5% too large in our tests."], "caution": "The crystal's structure or ground state is in some doubt; see the notes after the results.", "structure": {"cell": {"a": 7.604, "b": 7.902, "c": 3.749}, "sites": [["Mn", "2a", 0, 0, 0], ["Mn", "4j", 0, 0.2543, 0.5], ["Zn", "2b", 0.5, 0, 0], ["Zn", "4e", 0.25, 0.25, 0], ["Zn", "4h", 0.246, 0, 0.5]], "relaxed_in": "r²SCAN", "starting_structure": "a calculated one from the Alexandria database"}, "values": {"anisotropy_constant_MJ_per_m3": 0.08, "anisotropy_energy_meV_per_magnetic_atom": 0.019, "easy_axis": "c", "hard_axis": "b", "direction_is_clear_of_the_k_point_error": true, "anisotropy_field_T": 0.52, "magnetic_hardness_parameter": 0.82, "bound_on_the_energy_product_kJ_per_m3": 30, "spin_magnetisation_T": 0.39, "orbital_moments_μB": {"spins along c": {"Mn1": 0.007, "Mn2": 0.009}, "spins along a": {"Mn1": 0.008, "Mn2": 0.009}}}, "ground_state": {"method": "r²SCAN", "program": "dft", "energy_above_hull_meV_per_atom": 22, "magnetic_order": "ferrimagnetic", "kind_of_order_is_decided_in_this_method": false}, "notes_on_the_results": {"notes": ["In the calculated order, spins are opposed in half of the Mn1–Mn2 pairs at 2.75 Å and in none of the Mn1–Mn1 pairs at 3.75 Å. An element's sites are numbered as they come in the structure. The real crystal's pattern can be another.", "Spin–orbit coupling is added to the collinear state by second variation. In r²SCAN the spin moments within atomic spheres are Mn1 3.75, Mn2 ±3.67 μB.", "The easiest direction is c. Spins along a cost 0.0186 meV per magnetic atom more, and along b, the hardest, 0.0502. The barrier between the first two is K = 0.080 MJ/m³, to within about 0.010 from the k-points and how they are summed.", "In meV per magnetic atom, the energy along a less that along c is made of −0.0200 from spin–orbit coupling in second variation with smearing, +0.0034 from removing the smearing and +0.0353 from the dipolar fields between the atoms (without a sample's shape). Half the change in each element's spin–orbit energy is Mn −0.0247, Zn +0.0044. That splits what two elements cause together equally between them, and would add up to the first part if second order were exact.", "Orbital moments are means over a site's atoms, projected on orthogonalised (Löwdin) atomic orbitals, in second variation, and positive where parallel to the atom's spin.", "The dipolar part is summed over the spin density of the run without spin–orbit coupling. It leaves out each atom's field on itself, taking an atom to be all the points that lie nearest to it. With touching spheres as the atoms, it would be +0.0336 meV per magnetic atom, in place of +0.0353.", "In its projected form, r²SCAN sees the spin density only along the direction that is being tested, so a tilt of the spins away from that direction has no exchange field.", "The finest k-mesh has 3,456 points. The directions' energies are summed on it by tetrahedra, which have no smearing but converge more slowly with the k-mesh. The density, the spin and orbital moments and the elements' shares have a Gaussian smearing of 0.1 eV. The PAW data and the cutoff, of 528 eV, are the defaults of the DFT code.", "The remaining notes are on the crystal's structure and ground state.", "The magnetic order is undecided, since the lowest states are too close to rank with confidence.", "A non-collinear magnetic order, of which none was calculated, is likely to be lower.", "In its magnetic order, a distortion shifts atoms by up to 0.05 Å, which is averaged out in the structure that is given."]}, "run_times": {"this_property": ["r²SCAN single point (8 atoms, 432 k-points, spin-polarised): 65 s on 4 vCPUs (Intel Xeon).", "NumPy and SciPy, dipolar sum over the spin density: 6 s on 4 vCPUs (Intel Xeon).", "r²SCAN single point with force-theorem magnetic anisotropy, continued from the converged state (8 atoms, 432 k-points, 3,456-point k-mesh for the non-self-consistent bands, spin-polarised): 13 min on 4 vCPUs (Intel Xeon).", "Together these used 58 vCPU-minutes."]}}